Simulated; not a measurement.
{"formula": "Mg2GeS4", "space_group": "Pnma", "property": "surface energy and band edges", "of": {"face": "(1 2 1)", "termination": "S, with 2 S at 0.53 Å beneath it as cut"}, "method": {"name": "r²SCAN on a slab, with HSE06 for the band edges that are marked so", "program": "dft", "known_error": "In our tests on ten faces, ionisation energies were on average 0.4 eV off in HSE06 and 0.8 in r²SCAN, and up to 1.1 and 1.7 too low (MgO), and seven faces' affinities 0.3 and 0.4 eV off on average, and up to 0.9 and 1.2; the surface energy is untested."}, "notes": ["The band edges are the crystal's own, and leave out the face's states in the gap.", "The cut isn't flat, but goes round some atoms.", "The cut breaks 10.7 Mg–S (2.58 to 2.66 Å) and 1.1 Ge–S (2.23 Å) bonds per nm², for the two new faces together.", "The slab is bare and stoichiometric. A learned potential (PET-OMat) chose its cut and starting positions, from which r²SCAN relaxed it, with its middle held. A reconstruction may have been missed.", "The remaining notes are on the crystal's structure and ground state.", "The gap in r²SCAN is typically 20 to 30% too narrow, by our tests."], "values": {"surface_energy_J_per_m2": 0.53, "ionisation_energy_eV": 6.88, "electron_affinity_eV": 4.1, "ionisation_energy_hse06_eV": 7.31, "electron_affinity_hse06_eV": 3.82, "gap_at_face_eV": 2.28, "filled_surface_states_above_valence_top_eV": 0.51, "tensile_surface_stress_averaged_over_directions_N_per_m": 0.6, "outer_atoms_move_out_from_slab_middle_A": {"S": -0.14}}, "structure": {"cell": {"a": 12.83, "b": 7.463, "c": 6.024}, "sites": [["Mg", "4a", 0, 0, 0], ["Mg", "4c", 0.2307, 0.25, 0.4957], ["Ge", "4c", 0.4107, 0.25, 0.913], ["S", "4c", 0.0685, 0.25, 0.744], ["S", "4c", 0.4075, 0.25, 0.2763], ["S", "8d", 0.167, 0.5179, 0.2492]], "relaxed_in": "r²SCAN", "starting_structure": "a calculated one from the Materials Project", "slab": {"atoms": 168, "thickness_A": 18.5, "surface_cell": {"a": 14.17, "b": 14.17, "gamma": 68.8}}}, "ground_state": {"method": "r²SCAN", "program": "dft", "energy_above_hull_meV_per_atom": 0, "magnetic_order": "none"}, "run_times": {"this_property": ["The learned potential PET-OMat, first guess at the structure, which DFT may not use (28 atoms): 9 s on 4 vCPUs (Intel Xeon).", "The learned potential PET-OMat, screening and relaxations of candidate slabs, 3 runs (at most 128 atoms): from 64 s (1 face) to 5.7 min (13 faces) on 16 vCPUs, summing to 8.5 min.", "r²SCAN relaxation in a fixed cell, 6 runs (cell with vacuum): from 21 s (28 atoms, 9 k-points, 5 steps) to 5.7 min (168 atoms, 4 k-points, 5 steps) on 16 vCPUs (AMD EPYC), summing to 12 min.", "r²SCAN single point, 5 runs (28 atoms): from 22 s (24 k-points) to 43 s (12 k-points, cell with vacuum) on 4 vCPUs (AMD EPYC), summing to 2.6 min.", "r²SCAN single point, 7 runs (cell with vacuum): from 19 s (84 atoms, 2 k-points) to 4.0 min (168 atoms, 4 k-points) on 16 vCPUs (AMD EPYC), summing to 10 min.", "r²SCAN single point with band energies, 3 runs (cell with vacuum): from 67 s (56 atoms, 12 k-points, bands at 16 k-points) to 6.6 min (140 atoms, 6 k-points, bands at 14 k-points) on 16 vCPUs (AMD EPYC), summing to 14 min.", "r²SCAN single point with band energies (28 atoms, 18 k-points, bands at 1 k-point): 16 s on 4 vCPUs (AMD EPYC).", "HSE06 single point with band energies (28 atoms, 18 k-points, bands at 1 k-point): 33 s on 32 vCPUs (AMD EPYC).", "HSE06 single point (28 atoms, 4 k-points, cell with vacuum): 3.1 min on 16 vCPUs (AMD EPYC).", "HSE06 single point, 2 runs (cell with vacuum): 13 min (112 atoms, 1 k-point) and 60 min (84 atoms, 2 k-points) on 32 vCPUs (AMD EPYC).", "Together these used 52 vCPU-hours.", "These runs were for 3 cuts of its faces together."]}}